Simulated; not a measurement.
{"material": "amorphous Si₆₈H₂₀N₁₂ at 2.412 g/cm³", "nominal_atomic_percent": {"H": 20.0, "N": 12.0, "Si": 68.0}, "how_its_cells_were_made": "Learned potentials (NEPs) cooled 6 melts of about 116 atoms (starting temperature 2500 to 3000 K) at 5.4 to 26 K/ps, at the stated density. Of several coolings of each, the amorphous one of lowest energy was annealed by the learned potential PET-MAD. The amorphous ones were 6 from NEP89. VASP, in r²SCAN+rVV10 without spin, then relaxed each glass's atoms at 0 K. Springs hindered gas molecules from forming while it was hot. The density is an input. So fast a quench leaves far more dangling bonds than a real film has, and the composition may really crystallise or unmix.", "cell": "Number 4 of 6. One cell's values scatter about the glass's.", "atoms_in_the_cell": {"H": 24, "N": 14, "Si": 81}, "structure": {"method": "A learned potential's quench, last relaxed in r²SCAN+rVV10 by our DFT code.", "cubic_cell_side_angstrom": 11.976, "positions_angstrom": {"H": [[5.62, 8.06, 8.76], [2.09, 7.2, 2.91], [2.46, 7.57, 0.9], [8.0, 6.88, 9.89], [8.07, 6.07, 0.18], [7.6, 3.5, 0.7], [5.52, 5.2, 0.48], [3.83, 5.86, 6.98], [4.22, 5.91, 11.06], [8.62, 8.72, 11.47], [6.81, 5.19, 9.39], [3.16, 9.44, 10.98], [2.19, 5.4, 2.15], [9.72, 5.39, 11.09], [11.55, 7.65, 2.91], [7.7, 3.44, 7.98], [11.09, 9.52, 2.49], [5.91, 4.95, 7.12], [6.07, 7.14, 10.48], [7.39, 8.74, 4.49], [0.57, 0.81, 0.49], [4.34, 6.85, 1.1], [9.99, 11.11, 3.03], [4.58, 3.79, 5.6]], "N": [[7.78, 4.4, 2.33], [6.19, 8.67, 0.63], [6.2, 6.86, 2.94], [7.69, 2.57, 0.3], [10.03, 1.22, 11.52], [10.28, 10.61, 0.51], [8.29, 0.19, 1.49], [8.88, 6.73, 3.65], [8.46, 9.21, 2.1], [8.12, 6.69, 0.98], [9.92, 9.09, 4.46], [9.78, 2.45, 2.08], [4.16, 8.84, 2.64], [11.42, 6.99, 5.29]], "Si": [[8.86, 6.12, 7.05], [9.92, 6.16, 5.01], [7.39, 11.59, 4.67], [11.15, 5.4, 1.4], [7.69, 6.09, 2.51], [4.46, 3.05, 8.63], [9.21, 10.77, 1.84], [7.95, 10.77, 10.42], [1.98, 4.87, 9.32], [9.86, 10.62, 7.48], [11.37, 7.38, 0.06], [7.96, 9.63, 8.43], [8.99, 1.61, 0.83], [1.45, 9.48, 4.62], [1.77, 4.88, 5.07], [5.71, 9.17, 7.76], [2.18, 2.78, 8.38], [4.07, 5.35, 8.37], [10.11, 11.54, 11.05], [6.94, 5.3, 6.1], [0.29, 1.65, 9.08], [8.83, 7.55, 8.86], [2.83, 8.24, 10.13], [11.02, 7.72, 9.68], [8.58, 8.45, 3.66], [3.0, 1.74, 3.11], [10.46, 4.72, 8.05], [0.38, 3.6, 0.44], [5.29, 10.65, 4.99], [2.07, 9.21, 8.14], [7.89, 8.35, 0.71], [1.52, 11.94, 11.68], [11.21, 2.69, 7.25], [2.57, 8.21, 6.15], [0.25, 6.13, 8.44], [4.7, 6.84, 9.99], [9.78, 0.95, 7.01], [0.96, 5.01, 2.91], [11.8, 9.65, 8.55], [1.32, 2.95, 6.24], [4.9, 8.43, 5.72], [0.99, 11.66, 5.05], [10.8, 0.44, 4.92], [2.17, 4.85, 11.63], [11.45, 9.49, 1.06], [7.01, 0.74, 2.56], [6.75, 2.35, 10.85], [2.44, 8.63, 2.63], [9.69, 4.23, 10.15], [2.6, 1.26, 5.39], [9.51, 4.11, 2.5], [10.93, 2.14, 3.37], [4.25, 10.58, 2.96], [0.13, 11.49, 9.85], [5.22, 7.8, 1.79], [5.61, 6.54, 4.57], [0.86, 6.6, 6.23], [4.28, 4.38, 0.56], [7.65, 1.36, 6.22], [6.57, 0.43, 9.66], [5.87, 1.39, 7.67], [1.66, 7.07, 11.73], [4.64, 11.24, 10.28], [6.83, 3.07, 3.07], [10.07, 3.86, 4.77], [1.61, 10.19, 1.16], [1.0, 2.73, 2.49], [7.55, 3.9, 9.39], [3.87, 10.64, 8.22], [4.29, 0.15, 6.52], [11.47, 8.35, 4.23], [4.53, 3.45, 2.69], [9.51, 10.58, 5.18], [7.79, 3.35, 5.14], [4.54, 2.75, 10.95], [4.04, 4.75, 4.57], [11.04, 2.48, 10.86], [2.11, 11.56, 2.95], [3.66, 0.78, 11.7], [6.06, 10.23, 11.82], [5.21, 11.87, 1.31]]}}, "density": {"method": "It's an input.", "g_per_cm3": 2.41}, "pressure": {"method": "The static pressure at that density, in r²SCAN+rVV10 by our DFT code.", "known_error": "It was within 1.5 GPa of VASP's in 19 films. It depends on the quench, and isn't a prediction of a deposited film's stress.", "gpa": 6.2}, "thermal_conductivity": {"method": "Calculated by the harmonic theory of Allen and Feldman, in r²SCAN+rVV10 without spin, by our plane-wave PAW DFT code. That relaxed the cell's atoms again at its volume, to 0.003 eV/Å, and found its force constants by perturbation theory, at 500 eV and the k-point (¼, ¼, ¼). They were interpolated to 4×4×4 wavevectors, with the long-ranged forces of the Born charges. A mode's diffusivity sums its couplings to the others by the heat flux, and we gave that sum's delta function a Gaussian's standard deviation of 1.2 meV, which is four spacings of the lower half of the modes. The modes have Bose–Einstein statistics, and the structure is frozen at every temperature. Anharmonicity, the long free paths of sound waves, any electrons' heat and a film's interfaces are left out.", "known_error": "It failed its check, and can read far too low. For 17 films of silicon nitride, silicon and carbon at room temperature, it gave a median 0.7 of the measured value, and 0.4 to 1.0 for eight in ten. It told them apart no better than one constant does. Hydrogenated silicon came out at a third of the measured value, and a bulk diamond-like carbon at under a tenth. Three carbon films read 0.8 to 1.5 at room temperature, and 0.4 to 0.9 at 100 K.", "cautions": ["Some of these results are doubtful; see the notes after them."], "at_300_k_w_per_m_k": 0.71, "along_x_y_and_z_at_300_k_w_per_m_k": [0.758, 0.728, 0.644], "by_temperature_w_per_m_k": {"100 K": 0.392, "150 K": 0.53, "200 K": 0.617, "250 K": 0.673, "300 K": 0.71, "400 K": 0.753, "500 K": 0.776, "600 K": 0.789}, "notes_on_the_results": {"cautions": ["In this cell, halving or doubling the Gaussian changes the value at 100 K by 11%."]}}, "dielectric_response": {"method": "Perturbation theory in r²SCAN+rVV10 by our DFT code, on a shifted 2×2×2 mesh, with the ions' part from the harmonic modes at Γ. One soft mode can dominate that part in a cell.", "known_error": "These weren't checked against measurements, and defect levels in a quenched cell's gap can inflate them. In 16 cells the electronic constant was a median 7% above that of a method in VASP, and the static one 11%.", "electronic_dielectric_constant": 11.6, "static_dielectric_constant": 13.7, "mean_born_charges_e": {"H": -0.57, "N": -3.21, "Si": 0.72}}, "run_times": ["r²SCAN+rVV10 relaxation, perturbation theory with a field and Allen–Feldman sums in our DFT code (119 atoms): 1,881 s on 16 vCPUs (AMD EPYC)."]}